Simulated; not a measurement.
{"formula": "Li3Ir2Ga3", "space_group": "R3m", "property": "Mössbauer parameters", "of": {"nucleus": "193Ir"}, "method": {"name": "r²SCAN", "program": "dft", "known_error": "These runs use's own PAW data, which differ from the ground state's."}, "notes": ["Spin–orbit coupling is left out, which can move the gradients at and beside Ir. In our tests it moved some heavy elements' by next to nothing, and Bi's in Bi₂Se₃ by over half."], "caution": "Some of these results are doubtful; see the notes after them.", "structure": {"cell": {"a": 4.236, "c": 20.843}, "sites": [["Li", "3a", 0, 0, 0], ["Li", "3a", 0, 0, 0.128], ["Li", "3a", 0, 0, 0.4993], ["Ir", "3a", 0, 0, 0.2544], ["Ir", "3a", 0, 0, 0.7455], ["Ga", "3a", 0, 0, 0.3795], ["Ga", "3a", 0, 0, 0.6224], ["Ga", "3a", 0, 0, 0.8697]], "relaxed_in": "r²SCAN", "starting_structure": "a guess, made by putting other elements into another crystal's structure, and relaxing or resizing it with learned potentials"}, "values": {"sites": {"Ir1": {"isomer_shift_mm_per_s": 0.61, "quadrupole_splitting_mm_per_s": 1.02, "Vzz_1e21_V_per_m2": 6.59, "asymmetry": 0, "Vzz_axis": "along c (along its bonds to Ga and Li)"}, "Ir2": {"isomer_shift_mm_per_s": 0.68, "quadrupole_splitting_mm_per_s": -1.04, "Vzz_1e21_V_per_m2": -6.75, "asymmetry": 0, "Vzz_axis": "along c (towards a neighbouring Ga)"}}, "mean_isomer_shift_mm_per_s": 0.64}, "ground_state": {"method": "r²SCAN", "program": "dft", "energy_above_hull_meV_per_atom": 0, "magnetic_order": "none"}, "notes_on_the_results": {"notes": ["The parameters are for atoms at rest. Velocities are for the γ ray of 73 keV. The splitting has the sign of eQVzz, for the ground level's tabulated quadrupole moment Q of +751 mb (Stone, IAEA, INDC(NDS)-0833, 2021). A site's number counts its element's sites in the structure's order.", "At Ir2, a coarser mesh of k-points changes the quadrupole splitting by 0.08 mm/s.", "By Löwdin's projections in the DFT code, Ir1's d orbitals hold 8.26 electrons, and dxy + dx²−y² − (dxz + dyz)/2 − dz² is −0.10, with z along the axis of Vzz; Ir2's d orbitals hold 8.33 electrons, and dxy + dx²−y² − (dxz + dyz)/2 − dz² is +0.09, with z along the axis of Vzz. These counts move charge from anions to cations, so they compare only between sites with like neighbours, and to about 0.03 electron. A positive imbalance makes Vzz more positive, but uneven p orbitals, which aren't counted, often outweigh it.", "The isomer shift is against Ir metal, from the density at the nucleus by a straight line that is fitted to the measured shifts of 7 sites. So few sites make the known error itself unsure, and five of them are complex ions, which we calculated in salts of our own choice."]}, "run_times": {"this_property": ["r²SCAN single point with electric field gradients (8 atoms, 4,000 k-points): 1.8 min on 4 vCPUs (Intel Xeon).", "r²SCAN single point with electric field gradients on a coarser k-mesh as a check (8 atoms, 1,728 k-points): 47 s on 4 vCPUs (Intel Xeon).", "r²SCAN single point (8 atoms, 864 k-points): 47 s on 4 vCPUs (Intel Xeon).", "Together these used 13 vCPU-minutes."]}}